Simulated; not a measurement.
{"formula": "Mn3S4", "space_group": "P-1", "property": "relaxed structure and formation energy", "method": {"name": "r²SCAN", "program": "dft", "known_error": "On magnetic metals in our tests, it missed measured formation enthalpies by 0.08 eV per atom and volumes by 2% on average. Its competing phases and elements may have used any of our builds. Put on one zero, their energies agreed within 0.13 meV per atom in nine of ten, but about one magnetic run in fifty ended in another state."}, "notes": ["The hull is built from a list of measured and predicted phases of these elements, in the same method. Most of those were relaxed by a learned potential and then loosely by DFT, which in a few left the potential's cell as it was.", "In our tests the cohesive energies of 22 transition metals missed by 0.4 eV per atom on average, and a compound carries its elements' errors in proportion.", "A label such as Mn1 counts that element's sites, in the structure's order.", "The formation energy is relative to antiferromagnetic δ-Mn (lower in r²SCAN than its usual form) and orthorhombic S₈.", "r²SCAN can give a metal moments that are too large, or that the real one lacks, and can choose the wrong order.", "r²SCAN's large moments on Mn made several metals' volumes over 5% too large in our tests."], "caution": "Some of these results are doubtful; see the notes after them.", "values": {"formation_energy_eV_per_atom": -0.9, "energy_above_hull_meV_per_atom": 76, "cohesive_energy_eV_per_atom": 3.97, "band_gap_eV": 0.0, "states_at_fermi_level_per_eV_per_atom": 0.1, "unenhanced_sommerfeld_coefficient_mJ_per_K2_per_mol_of_atoms": 0.24, "density_g_per_cm3": 3.41, "volume_Å3_per_atom": 20.39, "magnetic_order": "antiferromagnetic", "kind_of_order_is_decided_in_this_method": true, "net_moment_μB_per_formula_unit": 0.0, "dimensions_of_bonding": 3, "is_polar": false, "nearest_neighbours_Å": {"Mn–S": 2.34}, "neighbours": {"Mn1 and Mn3": "6 S (5 at 2.34 to 2.53 and 1 at 2.99 to 3.05 Å) [MnS₆ octahedron, uneven bonds, angles 78 to 104°]", "Mn2": "6 S (5 at 2.44 to 2.57 and 1 at 2.96 Å) [MnS₆ octahedron, uneven bonds, angles 76 to 103°]", "S1": "6 Mn (3 at 2.34 to 2.46 and 3 at 2.96 to 3.05 Å)", "S2 and S3": "4 Mn at 2.35 to 2.57 Å", "S4": "4 Mn at 2.39 to 2.48 Å"}, "shortest_distances_of_other_pairs_Å": {"Mn–Mn": 3.12}, "lowest_mixture_of_other_formulas": [{"formula": "MnS", "space_group": "F-43m", "share_of_atoms": 0.571, "formation_energy_eV_per_atom": -1.12, "structure_is_from": "the Materials Project"}, {"formula": "MnS2", "space_group": "P-3m1", "share_of_atoms": 0.429, "formation_energy_eV_per_atom": -0.782, "structure_is_by_analogy": true}], "energy_above_that_mixture_meV_per_atom": 76}, "structure": {"cell": {"a": 3.779, "b": 9.234, "c": 9.318, "alpha": 61.44, "beta": 88, "gamma": 89.21}, "sites": [["Mn", "2i", 0.2227, 0.472, 0.1548], ["Mn", "2i", 0.2345, 0.6519, 0.3847], ["Mn", "2i", 0.2358, 0.8692, 0.9814], ["S", "2i", 0.153, 0.3319, 0.8287], ["S", "2i", 0.2784, 0.359, 0.4438], ["S", "2i", 0.2838, 0.9605, 0.1762], ["S", "2i", 0.2864, 0.6801, 0.8716]], "relaxed_in": "r²SCAN", "before_relaxation": {"source": "a guess, made by putting other elements into another crystal's structure, and relaxing or resizing it with learned potentials", "space_group": "P6_3/m", "cell": {"a": 9.459, "c": 3.56}, "sites": [["Mn", "6h", 0.4725, 0.1337, 0.25], ["S", "2c", "1/3", "2/3", 0.25], ["S", "6h", 0.3506, 0.3114, 0.25]]}}, "notes_on_the_results": {"notes": ["DFT reaches this structure both by itself and after a learned potential has taken the relaxation's first steps. No distortion of lower symmetry was looked for, except any that an order of spins or orbitals brings, so the crystal may be unstable against one.", "The states at the Fermi level are averaged over about 0.1 eV. Its bands overlap so little that this average may be what gives it most of them, so they and the Sommerfeld coefficient are only rough.", "The crystal's relaxation began in space group P6_3/m with 14 atoms in the primitive cell, and didn't keep that symmetry.", "Through its 6 S, each Mn shares faces with 2 Mn, edges with 4 Mn, and corners with 8 Mn (Mn–S–Mn 120 to 138°).", "Another structure of this formula, one built by analogy with a form of V₃S₄, in space group P-1 too but 10% smaller in volume, lies 54 meV per atom below the crystal. That structure has a formation energy of −0.954 eV per atom and 18.3 Å³ per atom, and is listed with 7 atoms in its primitive cell. On its own mesh of k-points, that structure's gap is 0.1 eV in r²SCAN (a full calculation may find another magnetic order, and a gap that differs by about 1 eV).", "The MnS in the mixture lies 45 meV per atom below its usual form, which is in space group Fm-3m (COD 9008675).", "Against the structure on which the magnetic orders were first compared, the lowest one's relaxation strains the crystal by up to 4.3% and shifts atoms by up to 0.36 Å.", "Any gap is under 0.05 eV, as the valence and conduction bands touch or nearly do. They are at most 0.04 eV apart.", "Its bands, in r²SCAN, touch or overlap only slightly, and that functional can close a real gap."]}, "run_times": {"relaxation_and_ground_state": ["The learned potential PET-OMat, first guess at the structure, which DFT may not use (14 atoms): 10 s on 4 vCPUs (AMD EPYC).", "r²SCAN single point, 2 runs (14 atoms, 63 k-points, spin-polarised): 11 to 12 s each on 4 vCPUs (AMD EPYC).", "r²SCAN single point, 23 runs (spin-polarised): from 5 s (14 atoms, 176 k-points, light settings) to 92 s (28 atoms, 189 k-points) on 16 vCPUs (AMD EPYC), summing to 10 min.", "r²SCAN relaxation, 12 runs (spin-polarised): from 8 s (14 atoms, 72 k-points, 5 steps) to 3.2 min (28 atoms, 80 k-points, 8 steps) on 16 vCPUs (AMD EPYC), summing to 14 min.", "r²SCAN single point with band energies, 3 runs (14 atoms, 350 k-points, spin-polarised): from 53 s (bands at 30 k-points) to 92 s (bands at 428 k-points) on 16 vCPUs (AMD EPYC), summing to 3.4 min.", "Together these used 7.3 vCPU-hours."]}}